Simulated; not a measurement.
{"formula": "KFePuSe3", "space_group": "P2_1/m", "property": "magnetic ground state among collinear orders", "method": {"name": "r²SCAN+rVV10", "program": "dft", "known_error": "On compounds of Ce, Yb and the actinides in our tests, it told rightly whether a magnet has a net moment or is an antiferromagnet in 29 of 41, and gave moments to 30 of 43 that have no magnetic order."}, "notes": ["The moments are spins alone, and a site's is that within a sphere whose radius is about 0.4 of its atom's shortest bond.", "A label such as Se1 counts that element's sites, in the structure's order.", "The values with spin–orbit coupling rest on a further run, with no atom moved and the spins started along c. All the others leave it out. A small change in an actinide's spin doesn't show that the coupling matters little.", "A partly filled 5f shell has several states in r²SCAN, and a calculation can end in one that is up to 0.1 eV per atom above the lowest, with another gap and another ranking of the magnetic orders.", "The moments on plutonium are the spins alone, without the orbital moment, which opposes the spin and is usually as large or larger. The real moments on plutonium, and their order, may be quite different, or they may vanish. With five 5f electrons plutonium's real moment is about 1 μB at most, and with six it is zero, so a larger spin here doesn't mean a larger real moment.", "The fillings of the 5f orbitals in these states weren't compared, so some of the difference between them may not be a coupling of the spins.", "r²SCAN puts the filled 5f levels of plutonium too high and the empty ones too low, so the real gap may be much wider than r²SCAN's.", "r²SCAN puts the magnetic metals Cr, Fe and Co too low in energy beside many of their compounds, so this crystal's energy above the hull may be too high."], "caution": "Some of these results are doubtful; see the notes after them.", "values": {"magnetic_order": "antiferromagnetic", "kind_of_order_is_decided_in_this_method": true, "net_moment_μB_per_formula_unit": 0.0, "site_moments_μB": {"Fe": [3.31, -3.31], "Pu": [4.73, -4.73], "Se1": [0.11, -0.11], "Se3": [0.14, -0.14]}, "with_spin_orbit": {"sizes_of_spin_moments_μB": {"Fe": 3.29, "Pu": 4.54}}, "without_it_on_the_same_k_points": {"sizes_of_spin_moments_μB": {"Fe": 3.31, "Pu": 4.73}}, "list_of_orders": [{"order": "the ground state's order (spins opposed in none of the Fe–Fe pairs at 2.70 Å, all of the Fe–Pu pairs at 3.63 Å and none at 7.30 Å)", "energy_meV_per_magnetic_atom": -50}, {"order": "spins opposed in none of the Fe–Fe pairs at 2.70 Å, all of the Fe–Pu pairs at 3.63 Å and all at 7.30 Å", "energy_meV_per_magnetic_atom": -50}, {"order": "spins opposed in none of the Fe–Fe pairs at 2.70 Å, half of the Fe–Pu pairs at 3.63 Å and half at 7.30 Å", "energy_meV_per_magnetic_atom": -22}, {"order": "parallel spins", "energy_meV_per_magnetic_atom": 0}, {"order": "Fe opposed to Pu (spins opposed in none of the Fe–Fe pairs at 2.70 Å, all of the Fe–Pu pairs at 3.63 Å and all at 7.30 Å)", "energy_meV_per_magnetic_atom": 3.4}, {"order": "spins opposed in all of the Fe–Fe pairs at 2.70 Å, all of the Fe–Pu pairs at 3.63 Å and all at 7.30 Å", "energy_meV_per_magnetic_atom": 68}]}, "structure": {"cell": {"a": 9.177, "b": 4.098, "c": 9.41, "beta": 105.42}, "sites": [["K", "2e", 0.1909, 0.25, 0.2216], ["Fe", "2e", 0.0684, 0.25, 0.5825], ["Pu", "2e", 0.6657, 0.25, 0.1584], ["Se", "2e", 0.1111, 0.25, 0.8476], ["Se", "2e", 0.5537, 0.25, 0.8402], ["Se", "2e", 0.794, 0.25, 0.4818]], "relaxed_in": "r²SCAN+rVV10", "starting_structure": "a calculated one from the Alexandria database"}, "ground_state": {"method": "r²SCAN+rVV10", "program": "dft", "energy_above_hull_meV_per_atom": 42}, "notes_on_the_results": {"notes": ["By their coarse meshes of k-points, the list's energies can be several meV off.", "Spins are parallel out to 2.67 Å, and opposed in all of the Fe–Pu pairs at 3.60 Å and in none of the Fe–Fe pairs at 4.10 Å.", "This is the lowest state found from 26 collinear starts. The list's distances and energies, per Fe or Pu atom, are from rougher runs with fewer k-points, on the structure to which parallel spins first relaxed. With the two compared states relaxed and with the full k-points, this state lies 50 meV per Fe or Pu atom below parallel spins. The list leaves out further states, from −8.3 up. In the list, the states at 0 and +3.4 are metals.", "The ground state's band edges weren't searched for again with spin–orbit coupling, so its gap with that may be too wide."]}}